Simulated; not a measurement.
{"title": "Diffusion of Ga through WC, by C vacancies", "series": ["Ga in conducting carbides, on a non-metal's site", "Guests in WC, on the C site"], "method": "Plane-wave PAW DFT in our DFT code, in a neutral periodic cell of the ideal crystal, of fixed size, at 0 K, with no zero-point energy or spin–orbit coupling. The learned potential PET-OMat-S 1.0 proposed starting structures, and gives none of the values. r²SCAN relaxed them with quicker settings: a 2×2×2 k-mesh, a smearing of 0.2 eV, coarser grids, larger cores for a host's late metals, and plane waves that fade out around 390 eV. r²SCAN's energies are single points at those structures, on a 6×6×6 mesh (interpolated from a coarser one) with that cutoff at 390 eV and a search for lower electronic and magnetic states, and are extrapolated from a smearing of 0.1 eV to none. PBEsol, RPBE and optB86b-vdW gave single points on the coarse mesh, with spin only where r²SCAN has moments and with those structures stretched to each one's own lattice, and take r²SCAN's correction for the mesh.", "search": "The potential found 9 forms and tried 40 paths between them. r²SCAN then made 7 relaxations, screened the saddles that could matter by single points, and made 8 climbing-image elastic bands, from bent starts. No saddle's vibrations were calculated. The search allows one vacancy, within 5.2 Å of the guest, and at most one host atom on a wrong site, so it leaves out clusters of vacancies. This is diffusion through the perfect lattice, while in a real film grain boundaries are often much faster.", "definitions": "The migration barrier is the highest saddle of the lowest path found on which the guest can travel without end, over the defect's lowest form. The pair has to travel as a whole, so the vacancy must also get round the guest, or leave it and come back. A binding energy is positive where the two attract. The activation energies are the highest saddle over the lone guest on its site, with and without the cost of making the vacancy, and hold at low temperature while few guests are paired. But where a vacancy costs less than the binding energy, most guests on these sites are paired in equilibrium, so the one with equilibrium vacancies counts from the pair, and equals the migration barrier. Clusters aren't allowed for. A guest that prefers another sort of site has to pay that difference too. A removed host atom goes to a reservoir at either of two limits. Each is where the host meets that pure element (body-centred cubic W; diamond) or, if that comes first, where the other element's vacancies cost nothing. Each method has its own limits, which are named as in r²SCAN. These are outer bounds, which ignore antisites, the host's other compounds and any that the guest would form. A relaxation volume is by how much the defect would swell the crystal at a fixed shape (which the bulk modulus also assumes), and directions are on the conventional cell's three axes.", "known_errors": "Against measurements, the main method's activation energies with equilibrium vacancies, taken at a pure element's chemical potential or midway between the two and not at these records' narrower limits, were 51% off on average (2.25 eV, and at worst 101% too high, for Mo in MoSi₂) for 10 cases in TiC, ZrC, NbC, NiAl, MoSi₂, TiSi₂, CoSi₂ and TiN, and 9 were too high. That misses our mark for the values. The other functionals erred alike. The cell's size and the search's limits explain a part. The rest, which wasn't tested, is probably that real samples are off stoichiometry, and diffuse by clusters of defects or along boundaries. So diffusion in a real film may be many decades faster. The barrier wasn't checked apart from the other terms. In tests, a final mesh 1.6 times as dense moved 9 barriers by 0.01 eV on average (0.4% of their size, and 0.03 eV at most), and 21 vacancies' formation energies by 0.03 eV on average (1.4% of their size, and 0.13 eV at most). Cells of twice the size moved 14 barriers by 0.09 eV on average (3.0% of their size, and 0.39 eV at most), and 12 vacancies' formation energies by 0.07 eV on average (2.3% of their size, and 0.29 eV at most). VASP in our DFT code's place moved 7 barriers by 0.01 eV on average (0.3% of their size, and 0.02 eV at most), and 4 vacancies' formation energies by 0.01 eV on average (0.3% of their size, and 0.02 eV at most). The search can miss a lower path or form. Of 53 routes that a test searched again, twice as hard and with other potentials, 4 ended with a saddle or a resting form over 0.1 eV lower, and 2 with one that much higher, by up to 23% of the barrier. Binding energies are less sure in proportion. The denser mesh moved 7 of them by 0.03 eV on average (9% of their size, and 0.06 eV at most), and the larger cells moved 10 by 0.04 eV (10%, and 0.14 eV at most).", "host": {"name": "WC", "structure": "WC type", "space_group": "P-6m2 (187)", "r²SCAN lattice constants, Å": [2.913, 2.913, 2.836], "r²SCAN bulk modulus, GPa": 404, "supercell": "128 sites, at least 11.34 Å from their images", "formation energy, eV per atom": {"r²SCAN": -0.23, "PBEsol": -0.25, "RPBE": -0.2, "optB86b-vdW": -0.25}, "r²SCAN mean Bader charges, e": {"W": 1.49, "C": -1.49}, "r²SCAN chemical potentials, in eV from the pure elements'": {"W-rich": {"W": 0.0, "C": -0.46}, "C-rich": {"W": -0.46, "C": 0.0}}}, "values": {"migration barrier, eV": {"r²SCAN": 3.51, "PBEsol": 3.17, "RPBE": 3.14, "optB86b-vdW": 3.22}, "vacancy's formation energy, eV": {"against pure C": {"r²SCAN": 2.64, "PBEsol": 2.65, "RPBE": 2.4, "optB86b-vdW": 2.65}, "W-rich": {"r²SCAN": 2.17, "PBEsol": 2.16, "RPBE": 2.0, "optB86b-vdW": 2.16}, "C-rich": {"r²SCAN": 2.64, "PBEsol": 2.65, "RPBE": 2.4, "optB86b-vdW": 2.65}}, "activation energy with equilibrium vacancies, eV": {"W-rich": {"r²SCAN": 5.28, "PBEsol": 4.93, "RPBE": 4.75, "optB86b-vdW": 4.98}, "C-rich": {"r²SCAN": 5.74, "PBEsol": 5.43, "RPBE": 5.16, "optB86b-vdW": 5.47}}, "binding energy of the lowest pair, eV": {"r²SCAN": 0.4, "PBEsol": 0.4, "RPBE": 0.38, "optB86b-vdW": 0.39}, "activation energy at a fixed concentration of vacancies, eV": {"r²SCAN": 3.11, "PBEsol": 2.77, "RPBE": 2.76, "optB86b-vdW": 2.82}, "r²SCAN binding energy of a pair 5.05 Å apart, partly with the quicker settings, eV": 0.12, "the path's highest hop that moves the guest": {"in which": "the guest moves 2.77 Å", "its top over the lowest pair, eV": {"r²SCAN": 2.1, "PBEsol": 2.05, "RPBE": 1.96, "optB86b-vdW": 2.05}}, "directions": "That barrier is for travel within the (0 0 1) plane or any equivalent. A vacancy that goes further than 5.2 Å from the guest wasn't tried, and might open more directions at that barrier.", "migration barrier in all three dimensions (an upper bound), eV": {"r²SCAN": 5.93, "PBEsol": 6.06, "RPBE": 5.58, "optB86b-vdW": 5.85}, "agreement": "r²SCAN, PBEsol, RPBE and optB86b-vdW put the migration barrier from 3.14 to 3.51 eV, a spread of 11% of r²SCAN's value."}, "rates": {"about": "Each is log₁₀ of a rate in s⁻¹, as ν exp(−E/kT) with that functional's energy. ν is 13 THz, the frequency in a sine-shaped well of the limiting hop's r²SCAN height, length and mass. That leaves out the entropy and the number of equivalent hops, which can add two or more decades, and an error of 0.1 eV is 0.75 decades at 400 °C.", "one pair's passages over the highest saddle": {"100 °C": {"r²SCAN": -34.2, "PBEsol": -29.7, "RPBE": -29.3, "optB86b-vdW": -30.3}, "400 °C": {"r²SCAN": -13.1, "PBEsol": -10.6, "RPBE": -10.4, "optB86b-vdW": -11.0}, "800 °C": {"r²SCAN": -3.4, "PBEsol": -1.8, "RPBE": -1.6, "optB86b-vdW": -2.0}}}, "the lowest form, in r²SCAN": {"form": "The guest is on a site of C, 0.08 Å from its centre. Empty site: C (2.8 Å from the guest).", "guest's nearest atoms' distances, Å": {"W": [2.32, 2.32, 2.35, 2.35, 2.36, 2.36], "C": [2.84, 2.85, 2.85, 2.91, 2.93, 2.98, 3.0]}, "guest's Bader charge, e": -0.36, "guest's Bader volume, Å³": 11.5, "guest's moment, μB": 0.0, "relaxation volume, Å³": 10.4, "atoms around the guest (x y z from it, Å)": "W 1.49 0.88 1.55; W 1.49 0.88 -1.55; W -0.06 -1.81 1.50; W -0.06 -1.81 -1.50; W -1.61 0.86 1.49; W -1.61 0.86 -1.49; C 1.42 2.47 0.00; C -0.07 -0.03 2.85; C -0.07 -0.03 -2.85; C 1.39 -2.56 0.00; C -1.54 2.49 0.00; C -1.52 -2.57 0.00; C -3.00 -0.01 0.00"}, "the highest saddle, in r²SCAN": {"on a hop in which": "an atom of C moves 2.83 Å", "that atom's nearest atoms' distances, Å": {"C": [1.81], "W": [2.09, 2.09, 2.16, 2.16]}, "guest's nearest atoms' distances, Å": {"W": [2.32, 2.32, 2.36, 2.36, 2.38, 2.38], "C": [2.86, 2.86, 2.9, 2.95]}, "guest's Bader charge, e": -0.37, "guest's Bader volume, Å³": 11.8, "guest's moment, μB": 0.0, "relaxation volume, Å³": 12.1, "atoms around the guest (x y z from it, Å)": "W 1.48 0.91 -1.54; W 1.48 0.91 1.54; W -0.12 -1.83 1.49; W -0.12 -1.83 -1.49; W -1.66 0.85 1.49; W -1.66 0.85 -1.49; C -0.13 -0.04 2.86; C -0.13 -0.04 -2.86; C 1.33 -2.58 0.00; C -1.59 2.49 0.00; C -1.57 -2.59 0.00; C -3.04 -0.02 0.00; C 2.60 1.77 0.00"}, "path": {"about": "Energies here are r²SCAN's with the quicker settings, over form A, which is the lowest with the final ones. These hops can be repeated without end, and each round advances the guest by 2.52 Å along [1 -1 0] on average.", "forms": {"A": {"energy, eV": 0.0, "form": "The guest is on a site of C, 0.08 Å from its centre. Empty site: C (2.8 Å from the guest)."}}, "hops": [{"from": "A", "to": "A", "in which": "an atom of C moves 2.83 Å", "top, eV": 3.37}, {"from": "A", "to": "A", "in which": "an atom of C moves 2.91 Å", "top, eV": 2.91}, {"from": "A", "to": "A", "in which": "the guest moves 2.77 Å", "top, eV": 1.95}]}, "run_times": ["r²SCAN relaxation of the perfect supercell, in our DFT code (128 atoms): 47 s on 16 vCPUs (AMD EPYC).", "r²SCAN single points at the full cutoff, on the fine mesh with a search for lower electronic states, and on the coarse mesh, in our DFT code, 2 runs (127 to 128 atoms): 577 to 695 s each on 16 vCPUs (AMD EPYC).", "single points in PBEsol, RPBE, optB86b-vdW, in our DFT code, 2 runs (127 to 128 atoms): 85 to 96 s each on 8 vCPUs (AMD EPYC).", "relaxations of a reference crystal or molecule in each functional, in our DFT code, 8 runs (1 to 8 atoms): 4 to 217 s each on 8 vCPUs (AMD EPYC, Intel Xeon).", "a search for forms and paths with the learned potential PET-OMat-S 1.0, which only proposes structures (127 atoms): 534 s on 8 vCPUs (AMD EPYC).", "a stretch of the search for the lowest path, which is many r²SCAN relaxations and elastic bands, in our DFT code (127 atoms): 137 s on one H100.", "r²SCAN single points at the full cutoff, on the fine mesh with a search for lower electronic states, and on the coarse mesh, in our DFT code, 6 runs (127 to 128 atoms): 27 to 44 s each on one H100.", "single points in PBEsol, RPBE, optB86b-vdW, in our DFT code, 2 runs (127 to 128 atoms): 11 to 79 s each on one H100.", "a search for single sites' forms with the learned potential PET-OMat-S 1.0, which only proposes structures, 2 runs (127 to 128 atoms): 66 to 397 s each on 4 vCPUs (AMD EPYC).", "r²SCAN relaxations of one site, in our DFT code, 2 runs (127 to 128 atoms): 54 to 123 s each on 8 vCPUs (AMD EPYC, Intel Xeon Platinum 8488C)."]}